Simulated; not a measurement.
{"formula": "HfPdAu4", "space_group": "C2/m", "property": "optical response and colour of a metal", "method": {"name": "r²SCAN", "program": "dft", "known_error": "In our tests on 21 metals, its reflectance near 633 nm missed the measured one by 4 percentage points in the median, but by 19 to 28 in copper, TiN and AuAl₂, and in an earlier test by 38 in VN."}, "notes": ["The spectrum is that of independent particles, without local fields or spin–orbit coupling. The free electrons' damping isn't calculated, but taken as 0.1 eV. The transitions between bands are smeared by 0.1 eV, and their lifetimes, which would smooth peaks and dips, are left out.", "A reflectance is a flat surface's at normal incidence, and the colour is that of its mirror reflection in daylight. They and ε are means over polarisations. The film is free-standing and has that mean ε, and the sunlight is AM1.5G. The sphere is far smaller than the wavelength, and a value for a range is a mean over photon energy. The dip is the lowest clear local minimum from 390 to 750 nm, and its place is only rough.", "r²SCAN puts the filled d bands of Au too high, so any transitions from them begin too low, in a true metal by some tenths of an eV.", "The lowest plasmon is taken as the first energy at which ε₁ rises through zero with an ε₂ under 2, or under 5 if that zero is sharp."], "structure": {"cell": {"a": 5.079, "b": 8.718, "c": 5.068, "beta": 112.55}, "sites": [["Hf", "2a", 0, 0, 0], ["Pd", "2d", 0, 0.5, 0.5], ["Au", "4g", 0, 0.3347, 0], ["Au", "4h", 0, 0.1631, 0.5]], "relaxed_in": "r²SCAN", "starting_structure": "a calculated one from the Alexandria database"}, "values": {"unscreened_plasma_energy_of_free_electrons_eV": 3.87, "least_unscreened_plasma_energy_over_polarisations_eV": 3.63, "polarisation_of_plasmon_and_onset": "none, as they are those of the mean ε", "lowest_plasmon_eV": null, "interband_onset_eV": null, "reflectance_percent": {"450 nm": 47, "550 nm": 51, "633 nm": 54, "650 nm": 54}, "permittivity_at_633_nm": {"ε1": 0.88, "ε2": 18}, "dip_in_reflectance": {"wavelength_nm": 480, "reflectance_percent": 47}, "interband_ε2": {"0.5 eV": 39, "0.75 eV": 35, "1 eV": 44, "1.25 eV": 36, "1.5 eV": 27, "2 eV": 17, "3 eV": 18, "5 eV": 8.7}, "colour_CIELAB": {"L*": 77, "a*": 1, "b*": 4, "C*": 4}, "sunlight_absorbed_by_an_opaque_piece_percent": 44, "daylight_through_a_10_nm_film_percent": 26, "width_of_hyperbolic_range_eV": 0.0, "absorption_of_a_small_sphere_in_water_um2_per_um3": {"400 to 700 nm": 14, "700 to 1350 nm": 4.5}, "mean_interband_ε2_from_800_to_2500_nm": 37}, "ground_state": {"method": "r²SCAN", "program": "dft", "energy_above_hull_meV_per_atom": 46, "magnetic_order": "none"}, "notes_on_the_results": {"notes": ["The free electrons' plasma energy is 3.87 eV (4.0 along b, 4.0 at 50° from a and 3.6 at 28° from c). The mean ε₁ first rises through zero at 0.65 eV, but with an ε₂ of 41 that is too damped to count as a plasmon. The mean ε has no plasmon up to 24 eV.", "Up to 8 eV, the mean ε₂ of the transitions between bands has a local peak of 45 at 1.0 eV. It is already over 1 at 0.3 eV, the lowest energy that is looked at, so no onset is given.", "At 633 nm, by axis, ε is −9.5 + 16i at 46° from a, 3.8 + 18i along b and 8.4 + 19i at 24° from c. Depending on the polarisation, the reflectance runs from 48 to 64%, a contrast of 17 points by the unrounded values.", "The absorption of a small sphere of it in water has no strong, clear peak between 0.5 and 5 eV, but rises to 54 μm² per μm³ by 5 eV. The sphere's plasmon needs ε₁ near −3.5 and a small ε₂.", "From 1.08 eV to 2.51 eV, ε₁ is negative for one polarisation and positive for another, and that is the widest of several such stretches. But to count as hyperbolic it has to be larger in size than ε₂ in both, and no such range is 0.05 eV wide. Within that stretch it comes nearest at 1.96 eV, where ε is −9.5 + 16i at 46° from a and 8.4 + 19i at 24° from c."]}, "run_times": {"this_property": ["r²SCAN single point with independent-particle optics (6 atoms, 576 k-points, 103 bands, k·p interpolation between the k-points): 1.9 min on 4 vCPUs (AMD EPYC)."]}}